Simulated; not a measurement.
{"formula": "Ba3BiFe2O8", "space_group": "P-3m1", "property": "Bader charges", "method": {"name": "r²SCAN+U (U = 2.5 eV on Fe), with Bader's analysis of the density", "program": "our DFT code", "known_error": "In our tests on over 100 crystals, our DFT code's and VASP's mean charges of an element differed by 0.01 e in the median, and by about 0.3 e at most, in perchlorates, where our DFT code's match a calculation with all the electrons."}, "notes": ["Sites are numbered by element in the order of the structure's list, and are given only where an element's atoms differ by 0.05 e or more.", "A Bader charge is not an oxidation state: in a salt it's usually smaller, and in an alloy it also counts how the atoms share the space.", "Our own script averages the atoms' charges, and gives any maximum of the density on a bond between two like atoms of a non-metal or metalloid to those atoms.", "The values leave out spin–orbit coupling.", "The remaining notes are on the crystal's structure and ground state.", "In our tests on oxides, the gap in r²SCAN with a U missed measured ones by 0.5 eV on average, and was about as often too wide as too narrow.", "r²SCAN+U can choose the wrong magnetic order, or give one to a crystal that really has none."], "values": {"mean_charges_e": {"Ba": 1.59, "Bi": 2.15, "Fe": 1.74, "O": -1.3}, "charges_of_unlike_sites_e": {"Ba1": 1.65, "Ba2": 1.57}, "mean_basin_volumes_Å3": {"Ba": 24.5, "Bi": 14.6, "Fe": 9.6, "O": 15.8}}, "structure": {"cell": {"a": 5.978, "c": 7.561}, "sites": [["Ba", "1a", 0, 0, 0], ["Ba", "2d", "1/3", "2/3", 0.3421], ["Bi", "1b", 0, 0, 0.5], ["Fe", "2d", "1/3", "2/3", 0.7898], ["O", "2d", "1/3", "2/3", 0.0252], ["O", "6i", 0.1686, 0.8314, 0.6829]], "relaxed_in": "r²SCAN+U (U = 2.5 eV on Fe)", "starting_structure": "a calculated one from the Alexandria database"}, "ground_state": {"method": "r²SCAN+U", "program": "our DFT code", "energy_above_hull_meV_per_atom": 74, "magnetic_order": "antiferromagnetic"}, "run_times": {"this_property": ["Our DFT code, r²SCAN+U single point with Bader charges (28 atoms, 144 k-points, spin-polarised): 35 s on 16 vCPUs (AMD EPYC)."]}}